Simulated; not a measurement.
{"formula": "Fe2C", "space_group": "Pnnm", "property": "pair of antisites", "of": {"defect": "C and Fe on each other's sites", "ends_as": "another defect, in which an exchanged atom lies far from the site that it was given", "charge": 0}, "method": {"name": "r²SCAN supercell, relaxed in a fixed cell", "program": "dft", "known_error": "It wasn't checked against measurement; in our tests larger cells changed it by up to 0.52 eV, and may change it by more where the two atoms aren't neighbours or leave their sites."}, "notes": ["Two nearby atoms of unlike elements, from among C and Fe, were exchanged in a ferromagnetic supercell of 72 atoms that repeats every 9.6 Å, and all atoms were relaxed in the fixed cell.", "The remaining notes are on the crystal's structure and ground state.", "r²SCAN puts the magnetic metals Cr, Fe and Co too low in energy beside many of their compounds, so one that has been made can seem unstable, most of all where that element is among its competing phases.", "r²SCAN can give a metal moments that are too large, or that the real one lacks, and can choose the wrong order."], "caution": "Some of these results are doubtful; see the notes after them.", "values": {"energy_to_exchange_two_nearby_atoms_eV": 4.08}, "structure": {"cell": {"a": 4.215, "b": 4.815, "c": 2.798}, "sites": [["Fe", "4g", 0.2492, 0.3419, 0], ["C", "2a", 0, 0, 0]], "relaxed_in": "r²SCAN", "starting_structure": "a calculated one from the Materials Project"}, "ground_state": {"method": "r²SCAN", "program": "dft", "energy_above_hull_meV_per_atom": 199, "magnetic_order": "ferromagnetic", "kind_of_order_is_decided_in_this_method": false}, "notes_on_the_results": {"notes": ["The cheapest pair that stays exchanged is C–Fe (3.34 Å), whose exchange takes 4.08 eV.", "The exchanged Fe ends 1.6 Å and the exchanged C ends 1.1 Å from the site that it was given, so the energy is that of what the swap turns into, and not of a plain pair of antisites. The distances that shorten by 0.4 Å or more, to under 3.6 Å, are 2 Fe–Fe from 2.78 to 2.32 Å, 2 Fe–Fe from 3.54 to 2.36 Å, 1 C–Fe from 2.59 to 1.88 Å, 2 C–C from 1.91 to 1.43 Å, 1 C–Fe from 2.61 to 1.98 Å, 1 C–Fe from 3.34 to 2.00 Å and 20 more, which may include new bonds. In all, 1 C and 2 Fe move by 1.1 to 1.6 Å.", "The exchanged atoms' moments: Fe +2.5 μB, against +1.9 on its own site. Each is counted in a sphere whose size follows the atom's shortest bond, so part of a change can come from that. It changes the crystal's net moment by +3.38 μB.", "A learned potential (PET-OMat) gave DFT its first guess, and found no other low minimum by pushing the atoms around this pair, leaving aside any in which it goes back. C–Fe (1.95 Å) and C–Fe (1.91 Å) don't count, since on relaxing one of the two atoms goes back to its own site. But the exchange of C–Fe (1.95 Å) then leaves another defect, with an atom of C 1.7 Å from the nearest C site. That takes only about 2.7 eV, on the relaxation's k-points and with no further check, so the crystal may disorder more easily than its swap suggests. Further pairs were relaxed only with that potential, which puts C–Fe (3.41 Å), C–Fe (3.54 Å) and C–Fe (3.57 Å) higher, though it can misrank them. The relaxation kept any symmetry that the pair has, which may be all that stops its atoms from going back.", "The remaining notes are on the crystal's structure and ground state.", "The magnetic order is undecided, since the lowest states are too close to rank with confidence."]}, "run_times": {"this_property": ["The learned potential PET-OMat, relaxations of a supercell with an antisite pair, 2 runs (72 atoms): 35 s (2 defect positions) and 54 s (4 defect positions) on 16 vCPUs (AMD EPYC).", "r²SCAN relaxation in a fixed cell, 4 runs (72 atoms, 3×3×3 k-mesh, spin-polarised): from 78 s (5 steps) to 12 min (10 steps) on 16 vCPUs, summing to 21 min.", "r²SCAN single point, 5 runs (spin-polarised): from 16 s (6 atoms, 2,592 k-points) to 4.8 min (72 atoms, 3×3×3 k-mesh) on 16 vCPUs, summing to 15 min.", "r²SCAN single point (6 atoms, 324 k-points, spin-polarised): 6 s on 4 vCPUs (Intel Xeon).", "Together these used 10 vCPU-hours.", "Its runs, timed or not, include those on the perfect crystal."]}}